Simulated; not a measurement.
{"formula": "Na2S", "space_group": "P6_3/mmc", "property": "elastic stiffness", "method": {"name": "r²SCAN, from the stresses under strains of about 1% with the atoms relaxed, at 0 K", "program": "dft", "known_error": "In our tests of r²SCAN on semiconductors and insulators without moments, the bulk modulus was typically 6% from the measured one (167 crystals), and the shear modulus 4%, mostly too high (57)."}, "notes": ["The constants are the independent ones, in Voigt's notation, with x along a and y in the plane of a and b.", "The first three moduli are a polycrystal's, as Hill's means of Reuss's and Voigt's bounds, and they give the sound speeds and the Debye temperature. The hydrostatic bulk modulus is a single crystal's, in the limit of zero pressure. The minimum conductivity is Cahill's estimate of what vibrations alone would carry in the same solid fully disordered, at high temperature, and isn't the crystal's.", "An elastically stable crystal can still have unstable vibrations.", "The remaining notes are on the crystal's structure and ground state.", "A real form can lie above another if it is made at high pressure or temperature. DFT can also misrank two forms, as r²SCAN puts rutile above anatase, and hcp Co above bcc.", "The gap in r²SCAN is typically 20 to 30% too narrow, by our tests."], "caution": "Some of these results are doubtful; see the notes after them.", "structure": {"cell": {"a": 4.629, "c": 6.498}, "sites": [["Na", "2a", 0, 0, 0], ["Na", "2c", "1/3", "2/3", 0.25], ["S", "2d", "1/3", "2/3", 0.75]], "relaxed_in": "r²SCAN", "starting_structure": "a calculated one from the Materials Project"}, "values": {"bulk_modulus_GPa": 31.5, "shear_modulus_GPa": 11.1, "young_modulus_GPa": 29.8, "poisson_ratio": 0.34, "elastically_stable": true, "elastic_constants_GPa": {"C11": 58.1, "C12": 49.4, "C13": 15.4, "C33": 34.9, "C44": 21.4}, "density_g_per_cm3": 2.15, "hydrostatic_bulk_modulus_GPa": 28.3, "bulk_modulus_bounds_GPa": [28.3, 34.6], "shear_modulus_bounds_GPa": [8.1, 14.1], "universal_anisotropy_index": 4.0, "bulk_over_shear_modulus": 2.84, "young_moduli_along_x_y_z_GPa": [15.9, 15.9, 30.5], "linear_compressibilities_along_x_y_z_per_TPa": [5.95, 5.95, 23.4], "longitudinal_sound_speed_km_per_s": 4.64, "transverse_sound_speed_km_per_s": 2.27, "mean_sound_speed_km_per_s": 2.55, "debye_temperature_K": 280, "minimum_lattice_thermal_conductivity_W_per_m_K": 0.69}, "measured": ["Measured on Na2S (antifluorite, Fm-3m): bulk modulus 49.4 GPa.", "Measured on Na2S (antifluorite, Fm-3m): bulk modulus 49.4 GPa (isothermal, literature value used as model input).", "Measured on Na2S (Fm-3m): density 1.86 g/cm³ (298 K).", "Measured on Na2S (cubic, Fm-3m): density 1.856 g/cm³ (287 K).", "Measured on Na2S (fluorite, Fm-3m): density 1.86 g/cm³ (pycnometric)."], "ground_state": {"method": "r²SCAN", "program": "dft", "energy_above_hull_meV_per_atom": 97, "magnetic_order": "none"}, "notes_on_the_results": {"notes": ["The crystal is so anisotropic that its polycrystal's shear modulus, and what follows from that, is only a rough guide.", "The remaining notes are on the crystal's structure and ground state.", "The crystal lies 97 meV per atom above another structure of this formula, a measured one (COD 4344366) in space group Fm-3m."]}, "run_times": {"this_property": ["r²SCAN relaxation in a fixed cell for the elastic constants, 3 runs (6 atoms, 245 k-points, 1 step): 3 s each on 4 vCPUs (AMD EPYC), summing to 9 s.", "r²SCAN relaxation in a fixed cell for the elastic constants, 2 runs (6 atoms, 245 k-points, 3 steps): 6 s each on 16 vCPUs.", "Together these used 3.8 vCPU-minutes."]}}